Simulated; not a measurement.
{"property": "adsorption energy beyond DFT", "adsorbate": "MoF6", "adsorbate_name": "molybdenum hexafluoride", "adsorbate_formula": "F6Mo", "surface": "bare TiN(100)", "series": ["Adsorption of compounds of Mo on bare TiN(100), changing the ligands", "Adsorption of the compounds MF6 on bare TiN(100), changing the central atom M", "Adsorption of MoF6 on the bare (100) faces of cubic nitrides and carbides, changing the compound", "Adsorption of MoF6 on the metals, nitrides and oxides that meet in selective deposition, changing the surface"], "definition": "The energy of the slab with one adsorbate, less those of the relaxed clean slab and the free adsorbate, so that a negative one means binding. It has no zero-point, thermal or spin–orbit term.", "slab": "The slab was cut from the bulk crystal, with 4 atomic layers. The lowest 2 are held at the bulk's places. Its cell has 52 Ti and 52 N, and one adsorbate on one side, which is 0.86 per nm².", "structures": "A value beyond DFT is from single points on r²SCAN+rVV10's lattice and structures, and not at its own minimum. The structure with the adsorbate is the lowest found in which it stays whole, from poses that learned potentials proposed. 4 of its F are each bonded to 1 Ti of the surface; its Mo is bonded to 1 N of the surface.", "methods": {"RPA": "Exact exchange and the RPA's correlation on PBEsol's orbitals, with PAW, cutoffs of 570 eV for the orbitals and 200 eV for the response, and the DFT code's own corrections for that cutoff and for the mesh. It takes the whole slab, without spin, in a cell 24 Å high, with a shifted 2×2 mesh, and the free adsorbate in a box. The slab has Fermi–Dirac smearing of 0.1 eV.", "the functionals": "Plane-wave PAW DFT, with a dipole correction and Gaussian smearing of 0.2 eV, extrapolated to none. r²SCAN+rVV10 relaxed the slabs at a cutoff of 570 eV with a shifted 2×2 mesh, and their energies are single points with a Γ-centred 3×3 mesh. rev-vdW-DF2 and vdW-DF2 each relaxed the lowest structure and its references again, with no search of its own (so a looser form may be lower in it) and with the slab scaled to its own lattice, at 510 eV (570 for vdW-DF2). The free adsorbate is in a box, at Γ with 0.01 eV of smearing. The DFT code's cutoffs are the middle of a smooth edge, and its single points have its search for lower electronic states. The slab's runs have no spin, and that with the adsorbate was tested for a magnetic state."}, "known_errors": {"beyond DFT": "This sort of face and adsorbate is unchecked against measurements. In tests of convergence alone, a finer mesh or a higher response cutoff moved the RPA by 0.01 eV (1%) on average.", "the functionals": "Against 5 measured energies of small molecules on RuO₂, IrO₂ and TiN, r²SCAN+rVV10 failed our check. It missed them by 0.47 eV on average (41% of their mean), mostly binding too strongly. The other methods' errors in the energies were 31% in rev-vdW-DF2, 17% in vdW-DF2 and 36% in RPBE. None of those adsorbates had F or Mo. Against the RPA on its own structures, on Cu, Ru, Mo and TiN, r²SCAN+rVV10 bound molecules more strongly by 0.42 eV on average (44%, in 38 cases), and atoms and radicals by 0.45 eV (12%, in 17). rev-vdW-DF2 did so by 21% and 13%. In 70 random cases, two searches that were at least as thorough as this one differed by over 0.05 eV in five (by up to 1.2 eV, or about 50%), and in a sixth only one of them found a minimum with the molecule whole. So a lower structure is missed in a few per cent or more. In 25 cases, 1.3 to 2 times the area moved the energy by 0.02 eV on average (1%), and 0.19 at most. On ten metallic faces two more held layers moved CO's and O's energies by 0.06 eV on average (2%), and by 0.13 at most. "}, "adsorption_energy_eV": {"RPA": -4.68, "r²SCAN+rVV10": -4.94, "rev-vdW-DF2": -4.06, "vdW-DF2": -4.23}, "agreement": "All the methods agree on the sign.", "structure": {"about": "In Å, from the slab's nearest atom, with z along the outward normal.", "cell_ang": [[10.77, 0.0, 0.0], [0.0, 10.77, 0.0], [0.0, 0.0, 27.0]], "adsorbate": ["Mo 2.37 0.80 2.07", "F 4.37 0.33 1.98", "F 0.39 0.11 1.95", "F 2.09 0.48 3.92", "F 2.51 -1.30 1.95", "F 3.38 2.29 2.67", "F 1.16 2.47 1.99"], "nearest_atoms_of_the_slab": ["Ti 0.00 0.00 0.00", "Ti 2.57 -1.72 0.01", "Ti 4.27 0.83 0.04", "Ti 1.71 2.53 0.07", "N 2.18 0.46 0.00", "N -0.38 2.09 -0.10", "N 4.66 -1.27 -0.10", "N 3.83 2.95 -0.06", "N 1.31 4.60 -0.03", "N 6.32 1.26 -0.03", "N 0.48 -2.08 -0.04", "N -2.00 -0.41 0.00", "N 2.98 -3.72 0.00", "Ti -0.76 4.16 -0.15", "Ti 6.73 -0.82 -0.15", "Ti -2.42 1.68 -0.15", "Ti 5.06 -3.31 -0.15", "Ti -1.58 -2.49 -0.14", "Ti 0.90 -4.13 -0.14", "Ti 3.39 4.99 -0.14"]}, "run_times": ["the RPA on PBEsol's orbitals, in the DFT code (111 atoms): 299 s on one H100.", "the RPA on PBEsol's orbitals, in the DFT code (104 atoms): 251 s on one H200.", "the RPA on PBEsol's orbitals, for the free adsorbate, in the DFT code (7 atoms): 25 s on one H100."]}